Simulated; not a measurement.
{"formula": "Ga2(HPO3)3", "space_group": "P6_3/m", "property": "refractive index and optical absorption", "method": {"name": "r²SCAN by independent particles, moved to HSE06's gap, without excitons, local fields, phonons or spin–orbit coupling", "program": "dft", "known_error": "In our tests on 54 crystals with direct gaps over 1.2 eV, it missed the refractive index measured below the gap by 3% on average, while Abbe numbers were about a quarter too high, and absorption near the edge was often only half the measured."}, "notes": ["The onsets share the error of HSE06's gap. In our tests on 19 crystals other than halides to which it gave over 6 eV, HSE06 missed the measured gap, mostly an edge of absorption, by 0.65 eV on average, and was usually too narrow.", "The remaining notes are on the crystal's structure and ground state.", "The gap in r²SCAN is typically 20 to 30% too narrow, by our tests."], "structure": {"cell": {"a": 7.942, "c": 7.253}, "sites": [["Ga", "4f", "1/3", "2/3", 0.0504], ["H", "6h", 0.0262, 0.1829, 0.25], ["P", "6h", 0.3568, 0.0475, 0.25], ["O", "6h", 0.1297, 0.5188, 0.25], ["O", "12i", 0.1642, 0.7317, 0.5739]], "relaxed_in": "r²SCAN", "starting_structure": "a measured one from the Crystallography Open Database"}, "values": {"refractive_index_at_long_wavelengths": 1.61, "electronic_permittivity": 2.61, "refractive_index_at_589_nm": 1.63, "refractive_index_at_589_nm_by_polarisation": {"across c": 1.62, "along c": 1.64}, "birefringence_at_long_wavelengths": 0.023, "birefringence_at_589_nm": 0.023, "abbe_number": 70, "onset_of_direct_absorption_at_1_per_μm_eV": 7.84, "onset_above_band_gap_eV": 0.31, "onset_of_direct_absorption_at_10_per_μm_eV": 8.11, "direct_absorption_at_589_nm_per_μm": 0, "efficiency_of_an_ideal_solar_cell_0.5_μm_thick_by_direct_absorption_percent": 0.0}, "ground_state": {"method": "r²SCAN", "program": "dft", "energy_above_hull_meV_per_atom": 0, "magnetic_order": "none"}, "notes_on_the_results": {"notes": ["Every transition is moved up by 1.20 eV, which makes the least direct gap 7.55 eV, as in HSE06. That is also its band gap, to within 0.02 eV.", "The transition across r²SCAN's least direct gap, at Γ, is forbidden or nearly so: its Kane energy 2|p|²/m is under 0.01 eV. The first transition at that point whose mean Kane energy is 1 eV or more lies 0.39 eV higher.", "Some polarisation reaches 1 per μm at 7.83 eV, and at 7.94 eV all of them do, a spread of 0.10 eV. By axis, it is first reached at 7.83 eV across c and 7.94 eV along c.", "Up to 15 eV, the mean ε₂, smoothed, has peaks of 2.1 at 9.2 eV, 3.1 at 11.5 eV and 3.1 at 13.4 eV."]}, "run_times": {"this_property": ["HSE06 single point with band energies (34 atoms, 3×3×3 k-mesh, bands at 5 k-points): 51 s on 16 vCPUs (Intel Xeon).", "r²SCAN single point with independent-particle optics, 2 runs (34 atoms, 4×4×4 k-mesh): 27 s (1 k-point for the optics, 64 empty bands) and 34 min (97 empty bands) on 4 vCPUs (AMD EPYC).", "Together these used 2.5 vCPU-hours."]}}